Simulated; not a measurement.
{"formula": "W4Mo5", "space_group": "I4/mmm", "property": "Bader charges", "method": {"name": "r²SCAN, with Bader's analysis of the density", "program": "our DFT code", "known_error": "In our tests on over 100 crystals, our DFT code's and VASP's mean charges of an element differed by 0.01 e in the median, and by about 0.3 e at most, in perchlorates, where our DFT code's match a calculation with all the electrons."}, "notes": ["A Bader charge is not an oxidation state: in a salt it's usually smaller, and in an alloy it also counts how the atoms share the space.", "Our own script averages the atoms' charges, and gives any maximum of the density on a bond between two like atoms of a non-metal or metalloid to those atoms.", "Electrons between the atoms, as in an electride, count as an atom's unless the density has a maximum there.", "The values leave out spin–orbit coupling."], "values": {"mean_charges_e": {"W": -0.09, "Mo": 0.07}, "mean_basin_volumes_Å3": {"W": 16.4, "Mo": 15.2}}, "structure": {"cell": {"a": 9.477, "c": 3.158}, "sites": [["W", "8i", 0.333, 0, 0], ["Mo", "2a", 0, 0, 0], ["Mo", "8h", 0.3335, 0.3335, 0]], "relaxed_in": "r²SCAN", "starting_structure": "a calculated one from the Alexandria database"}, "ground_state": {"method": "r²SCAN", "program": "our DFT code", "energy_above_hull_meV_per_atom": 12, "magnetic_order": "none"}, "run_times": {"this_property": ["Our DFT code, r²SCAN single point with Bader charges (9 atoms, 648 k-points): 41 s on 4 vCPUs (AMD EPYC)."]}}